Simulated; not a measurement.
{"stack_from_the_bottom_up": "V(110) | Rh(111)", "subject": "The electrical resistance and the adhesion of a clean, sharp join of two conductors, as at the floor of a via in a chip's wiring.", "series": ["Sharp joins with V(110) (what changes is the other conductor, and with it the match of the lattices)", "Sharp joins with Rh(111) (what changes is the other conductor, and with it the match of the lattices)"], "method": {"structure": "Plane-wave PAW r²SCAN in our DFT code, at 0 K, with a smooth cutoff centred on 450 eV and no spin–orbit coupling. The slab has 100 atoms and 63 Å², with vacuum beyond it and a dipole correction. Its crystals share one plane lattice, at which each bulk was relaxed along the normal. Each lead's outer planes keep that bulk's spacing, and the upper ones move as one block. The rest was relaxed with 14 k-points in the plane and 0.2 eV of Gaussian smearing, with spin. The candidate forms were ranked without spin, and only the lowest few were tried with it.", "search": "The learned potentials PET-MAD-XS and PET-MAD proposed forms, in 360 relaxations and short anneals. Those varied each crystal's translation and twin, and the number of each lead's atoms at its face (by whole formula units), which come from or go to its bulk. 2 of 2 independent searches ended within 0.01 J/m² of PET-MAD's lowest. r²SCAN relaxed 5 forms, and the lowest that kept both leads' crystals whole is given. The faces, their terminations and orientation, and the repeat were chosen, and not searched. The interfaces were kept sharp, so mixing and reaction weren't tried.", "resistance": "Landauer transmission at zero bias between two semi-infinite perfect crystals, from plane-wave PAW DFT in our DFT code, in r²SCAN, PBEsol and LAK (the meta-GGA of Lebeda, Aschebrock and Kümmel), all on one structure. The junction's potential comes from a slab of 200 atoms, with about 15 Å or more of each crystal, k-points that span 38 Å or more, a Gaussian smearing of 0.1 eV and no search for lower electronic states. Each crystal's potential comes from a bulk run of its own. The plane waves fade out smoothly around 450 eV in r²SCAN, 360 eV in PBEsol and 570 eV in LAK. The conductance per area, G, is averaged over the electrons' energies at 300 K, with the atoms at rest, and is summed over 74 inequivalent k-points in r²SCAN, on a fixed mesh of 18×8. With G₁ and G₂ the perfect crystals' ballistic conductances, the specific resistance is 1/G − (1/G₁ + 1/G₂)/2, a formula that takes the arriving electrons' directions to be randomised. 1 fΩ m² is 10⁻¹⁵ Ω m².", "adhesion": "The work of adhesion parts two materials. A bare lead is left with a perfect, pure face, for which any atoms come from or go to its bulk. Each half keeps the stack's plane lattice, and was shaken and relaxed by r²SCAN, with no search for reconstructions. The energies are single points with 28 k-points and 0.15 eV of smearing, extrapolated to none, each with a search for lower electronic states, which tries other magnetic orders in r²SCAN only. PBEsol and RPBE use r²SCAN's structures, scaled evenly to their own mean volume of the two leads."}, "checks_and_errors": {"resistance": "This method missed its lab check. On sharp joins of 27 pairs of elemental metals, the main method differed from the resistances measured in cold, mostly sputtered multilayers by a factor of 1.8 on average, with 16 too high, and several off by over threefold. A magnet counted by a quarter of the sum of its two spins' resistances. Without the 4 pairs that mix most in those samples the mean factor was 1.6. Where two pairs' measurements differ by over 75%, it ordered them rightly 83% of the time. Through a layer of h-BN it was many orders of magnitude under the one measurement, whose transferred sheet may not have been in clean contact. We found no usable measurement for a conducting liner, a residue or a compound's join. As a second code, SIESTA with TBtrans repeated 88 of our smaller junctions in PBEsol, on the same structures and by the same formula. Of those, 53 had a liner or residue, and 81 were drawn at random. It gave no result on 2 more. It hadn't finished 2 more. Our DFT code's whole resistance differed from SIESTA's by a median 1.9%, and by at most 17%.", "adhesion": "Works of adhesion missed our lab check, on 12 similar pairs, nearly all with Cu. Clean cells at 0 K differed from the measurements, most of which were made hot, by 99% of their size on average (10 too high).", "our_tests_of_these_stacks": "In 12 stacks, longer leads with refined k-points moved the resistance by under 4%, but by 9% through graphene. In eight, denser k-points moved the work by under 1%. Relaxing 4 Å more of each lead moved the work by up to 3%, and the resistance by up to 4% in six joins and by 5, 9 and 21% through three crystalline films. In 12 joins drawn at random, a search of twice the effort from another seed found a form over 0.01 J/m² lower once, by 0.02 J/m². Another orientation can change both values far more.", "limits": "A real join is often rough, mixed or contaminated. A small repeat has no widely spaced misfit dislocations, and fixes the crystals' orientation and strain."}, "layers_in_r²SCAN": {"lower V": {"crystal": "bcc", "surface_cells": 10, "principal_strains_in_the_plane_percent": [2.2, -2.4], "strain_along_the_normal_percent": 0.5}, "upper Rh": {"crystal": "fcc", "surface_cells": 10, "principal_strains_in_the_plane_percent": [2.5, -2.1], "strain_along_the_normal_percent": -0.1, "least_angle_between_its_closest_rows_and_those_of_the_crystal_below_deg": 0}, "atoms_added_to_the_lower_and_the_upper_lead's_perfect_face": [0, 0]}, "resistance": {"by_method": {"r²SCAN": {"specific_resistance_fOhm_m2": 0.698, "conductance_per_fOhm_m2": 0.8587, "perfect_crystal's_ballistic_conductance_per_fOhm_m2": {"lower V": 2.07, "upper Rh": 2.21}, "percent_of_channels_reflected": {"lower V": 58.6, "upper Rh": 61.2}, "percent_that_must_reflect_for_want_of_a_channel_at_the_same_wavevector_of_this_cell": {"lower V": 5.0, "upper Rh": 11.0}, "change_in_the_resistance_on_every_other_k_point_percent": -1.1}, "PBEsol": {"specific_resistance_fOhm_m2": 0.652, "conductance_per_fOhm_m2": 0.8967, "perfect_crystal's_ballistic_conductance_per_fOhm_m2": {"lower V": 2.12, "upper Rh": 2.2}, "percent_of_channels_reflected": {"lower V": 57.8, "upper Rh": 59.2}, "percent_that_must_reflect_for_want_of_a_channel_at_the_same_wavevector_of_this_cell": {"lower V": 7.0, "upper Rh": 10.0}, "change_in_the_resistance_on_every_other_k_point_percent": -1.2}, "LAK": {"specific_resistance_fOhm_m2": 0.753, "conductance_per_fOhm_m2": 0.8151, "perfect_crystal's_ballistic_conductance_per_fOhm_m2": {"lower V": 2.0, "upper Rh": 2.23}, "percent_of_channels_reflected": {"lower V": 59.3, "upper Rh": 63.5}, "percent_that_must_reflect_for_want_of_a_channel_at_the_same_wavevector_of_this_cell": {"lower V": 4.0, "upper Rh": 14.0}, "change_in_the_resistance_on_every_other_k_point_percent": 0.3}}, "range_across_methods_as_percent_of_their_mean": 14.4, "what_it_adds_to_a_via_of_10_by_10_nm_in_r²SCAN_ohm": 6.98, "specific_resistance_if_the_join_scattered_every_electron_at_random_from_r²SCAN's_leads_fOhm_m2": 0.467, "spin": "These resistances are without spin. "}, "adhesion": {"lower V | upper Rh": {"work_of_adhesion_J_m2": {"r²SCAN": 5.7, "PBEsol": 6.07, "RPBE": 5.01}, "work_functions_of_the_parted_faces_in_r²SCAN_eV": {"lower half": 4.79, "upper half": 5.13}}}, "with_copper_for_comparison": {"V(110) | Cu(111)": {"specific_resistance_fOhm_m2": {"r²SCAN": 0.926, "PBEsol": 0.848, "LAK": 1.03}, "work_of_adhesion_J_m2": {"r²SCAN": 3.39, "PBEsol": 3.68, "RPBE": 2.75}, "notes": ["These resistances are without spin. "]}, "Cu(111) | Rh(111)": {"specific_resistance_fOhm_m2": {"r²SCAN": 0.422, "PBEsol": 0.427, "LAK": 0.418}, "work_of_adhesion_J_m2": {"r²SCAN": 3.27, "PBEsol": 3.48, "RPBE": 2.46}}}, "bonds_and_charges_in_r²SCAN": {"lower V | upper Rh": {"spacing_of_the_two_first_layers_A": 2.09, "their_ranges_of_heights_A": [0.09, 0.14], "pairs_of_the_two_materials": {"V-Rh": {"shortest_A": 2.45, "within_3.44_A": {"per_nm2": 57.4, "mean_A": 2.75}}}, "atoms_at_the_interface": {"lower V": {"V": {"atoms": 10, "mean_bader_charge_e": 0.37, "mean_hirshfeld_moment_muB": 0.0}}, "upper Rh": {"Rh": {"atoms": 10, "mean_bader_charge_e": -0.41, "mean_hirshfeld_moment_muB": 0.01}}}}, "the leads' deeper relaxed planes": {"lower V": {"V": {"atoms": 20, "mean_bader_charge_e": 0.04, "mean_hirshfeld_moment_muB": 0.01}}, "upper Rh": {"Rh": {"atoms": 20, "mean_bader_charge_e": -0.01, "mean_hirshfeld_moment_muB": 0.07}}}, "net_bader_charge_e_per_nm2": {"lower V": 6.8, "upper Rh": -6.8}}, "notes": ["r²SCAN found moments of up to 1.8 μB in the stack, 1.9 μB in the lower half and 0.5 μB in the upper half, counting the slab's far faces.", "RPBE found moments of up to 0.7 μB in the stack and 0.9 μB in the lower half, counting the slab's far faces."], "structure": {"about": "The relaxed slab. Its first 20 atoms and its next 20 are perfect crystal, which the lower and the upper lead continue.", "cell_A": [[5.2703, 0.0, 0.0], [1.1023, 11.9063, 0.0], [0.0, 0.0, 33.0]], "atoms_A": [["V", 3.603, 4.763, 8.619], ["V", 2.77, 7.144, 8.619], ["V", 1.936, 9.525, 8.619], ["V", 0.0, 0.0, 8.619], ["V", 4.437, 2.381, 8.619], ["V", 0.968, 4.763, 8.619], ["V", 5.405, 7.144, 8.619], ["V", 4.571, 9.525, 8.619], ["V", 2.635, 0.0, 8.619], ["V", 1.802, 2.381, 8.619], ["V", 4.504, 5.953, 6.5], ["V", 3.67, 8.334, 6.5], ["V", 2.837, 10.716, 6.5], ["V", 0.901, 1.191, 6.5], ["V", 5.337, 3.572, 6.5], ["V", 1.869, 5.953, 6.5], ["V", 1.035, 8.334, 6.5], ["V", 5.472, 10.716, 6.5], ["V", 3.536, 1.191, 6.5], ["V", 2.702, 3.572, 6.5], ["Rh", 4.024, 2.507, 23.693], ["Rh", 1.389, 2.507, 23.693], ["Rh", 5.298, 4.888, 23.693], ["Rh", 2.663, 4.888, 23.693], ["Rh", 1.303, 7.27, 23.693], ["Rh", 3.938, 7.27, 23.693], ["Rh", 2.577, 9.651, 23.693], ["Rh", 5.212, 9.651, 23.693], ["Rh", 2.749, 0.126, 23.693], ["Rh", 0.114, 0.126, 23.693], ["Rh", 5.336, 3.323, 25.885], ["Rh", 2.701, 3.323, 25.885], ["Rh", 1.34, 5.704, 25.885], ["Rh", 3.976, 5.704, 25.885], ["Rh", 2.615, 8.086, 25.885], ["Rh", 5.25, 8.086, 25.885], ["Rh", 3.889, 10.467, 25.885], ["Rh", 1.254, 10.467, 25.885], ["Rh", 4.062, 0.942, 25.885], ["Rh", 1.426, 0.942, 25.885], ["V", 0.929, 1.192, 14.955], ["V", 5.279, 3.53, 14.995], ["V", 4.366, 5.921, 15.037], ["V", 3.714, 8.382, 14.987], ["V", 2.88, 10.759, 14.949], ["V", 3.564, 1.192, 14.956], ["V", 2.644, 3.531, 14.996], ["V", 1.731, 5.923, 15.036], ["V", 1.08, 8.382, 14.986], ["V", 5.514, 10.759, 14.949], ["V", 1.78, 2.384, 12.866], ["V", 0.925, 4.76, 12.906], ["V", 5.403, 7.137, 12.92], ["V", 4.6, 9.528, 12.868], ["V", 2.648, 0.003, 12.842], ["V", 4.416, 2.384, 12.866], ["V", 3.56, 4.76, 12.907], ["V", 2.767, 7.136, 12.921], ["V", 1.965, 9.527, 12.872], ["V", 0.012, 0.004, 12.845], ["V", 2.704, 3.582, 10.761], ["V", 1.844, 5.956, 10.772], ["V", 1.022, 8.321, 10.762], ["V", 5.485, 10.706, 10.739], ["V", 3.561, 1.195, 10.741], ["V", 5.339, 3.583, 10.759], ["V", 4.478, 5.957, 10.774], ["V", 3.655, 8.321, 10.759], ["V", 2.846, 10.7, 10.74], ["V", 0.925, 1.196, 10.743], ["Rh", 0.033, 0.074, 17.019], ["Rh", 2.668, 0.074, 17.019], ["Rh", 1.4, 2.495, 17.051], ["Rh", 4.035, 2.495, 17.051], ["Rh", 2.719, 4.872, 17.114], ["Rh", 5.354, 4.871, 17.114], ["Rh", 3.878, 7.246, 17.155], ["Rh", 1.243, 7.246, 17.155], ["Rh", 5.084, 9.583, 17.054], ["Rh", 2.449, 9.583, 17.053], ["Rh", 1.399, 0.871, 19.3], ["Rh", 4.034, 0.871, 19.3], ["Rh", 2.695, 3.247, 19.328], ["Rh", 5.33, 3.247, 19.329], ["Rh", 3.971, 5.614, 19.371], ["Rh", 1.336, 5.614, 19.371], ["Rh", 5.2, 8.007, 19.363], ["Rh", 2.565, 8.008, 19.363], ["Rh", 1.199, 10.402, 19.319], ["Rh", 3.834, 10.402, 19.319], ["Rh", 2.714, 1.681, 21.519], ["Rh", 5.349, 1.681, 21.519], ["Rh", 3.999, 4.058, 21.537], ["Rh", 1.364, 4.058, 21.537], ["Rh", 5.269, 6.45, 21.546], ["Rh", 2.634, 6.45, 21.546], ["Rh", 1.252, 8.839, 21.535], ["Rh", 3.888, 8.839, 21.535], ["Rh", 2.527, 11.214, 21.516], ["Rh", 5.162, 11.214, 21.516]]}, "run_times": ["r²SCAN relaxation of a bulk crystal, in our DFT code, 2 runs (1 atoms): 4 to 5 s each on 8 vCPUs (AMD EPYC).", "r²SCAN relaxation of the bulk crystals on their common plane lattice, in our DFT code (1 atoms): 83 s on 16 vCPUs (Intel Xeon).", "search for the stack's forms with the learned potentials PET-MAD-XS and PET-MAD, 2 runs (100 atoms): 400 to 612 s each on 16 vCPUs (AMD EPYC).", "r²SCAN relaxation of the stack, in our DFT code, 5 runs (100 atoms): 347 to 1,021 s each on 16 vCPUs (AMD EPYC, Intel Xeon).", "r²SCAN single point, in our DFT code, 4 runs (50 to 100 atoms): 1,013 to 14,316 s each on 16 vCPUs (AMD EPYC, AMD EPYC 9755, Intel Xeon).", "r²SCAN relaxation of the stack, in our DFT code (100 atoms): 56 s on one H100.", "r²SCAN single point, in our DFT code (100 atoms): 205 s on one H100.", "r²SCAN relaxation of one of the parted halves, in our DFT code, 3 runs (50 atoms): 91 to 330 s each on 16 vCPUs (AMD EPYC).", "PBEsol relaxation of a bulk crystal, in our DFT code, 2 runs (1 atoms): 4 to 9 s each on 8 vCPUs (AMD EPYC).", "PBEsol single point, in our DFT code, 2 runs (50 atoms): 223 to 332 s each on 16 vCPUs (AMD EPYC, Intel Xeon).", "RPBE relaxation of a bulk crystal, in our DFT code, 2 runs (1 atoms): 4 to 6 s each on 8 vCPUs (AMD EPYC).", "RPBE single point, in our DFT code, 2 runs (50 atoms): 283 to 738 s each on 16 vCPUs (AMD EPYC, Intel Xeon).", "PBEsol single point, in our DFT code (100 atoms): 25 s on one H100.", "RPBE single point, in our DFT code (100 atoms): 254 s on one H100.", "r²SCAN transmission in our DFT code, 2 runs (200 atoms): 95 to 365 s each on one H100.", "PBEsol transmission in our DFT code (200 atoms): 100 s on one H100.", "LAK transmission in our DFT code (200 atoms): 132 s on one H100."]}